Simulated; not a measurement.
{"formula": "AlVO4", "space_group": "Pnc2", "property": "orbital make-up of the electronic states", "method": {"name": "r²SCAN, with Löwdin's projections of the states", "program": "our DFT code", "known_error": "In our tests on 61 crystals, our DFT code and VASP agreed within 0.05 eV on a centre and 1 point on a share nine times in ten, but another choice of orbitals often changes a share by 10 to 60% of itself, and typically moves a centre by 0.1 eV, or by 0.3 for an early metal's d and 0.7 for a metal's p."}, "notes": ["Our DFT code projects the states on free atoms' orbitals, made orthogonal by Löwdin's method, and our own script averages over energy, so counts and shares are approximate.", "A shell's centre is the mean energy of the middle 80% of its filled states, over all its element's atoms, and its marks are the means around their 10% and 90% points. Its count includes its share of the bonds, so a formally empty shell has one too.", "What a shell has below the lowest energy that is counted, as in the 2s bands of N, O and F, is left out, so its count can be short.", "Energies are from the valence-band top, and states are counted down to −12 eV. A shell may have gaps between its marks, so its centre is a mean and needn't be a level. Weight in a distant band can pull a mark far out, and the centre too.", "The shares of the highest filled and the lowest empty state are means over any states that are degenerate with them. Those within 0.3 eV can differ, since a flatter band nearby can outweigh that state.", "The rest of the states lies in shells that aren't named, such as most elements' outer s, or in no orbital, as between the atoms. Most metals' empty p shells aren't projected on, so their neighbours' counts and shares take in part of that weight.", "The remaining notes are on the crystal's structure and ground state.", "In our tests on thirteen oxides of pentavalent V, the gap in r²SCAN was from 13% narrower than the measured one to 30% wider, and more often wider."], "caution": "The crystal's structure or ground state is in some doubt; see the notes after the results.", "structure": {"cell": {"a": 4.669, "b": 4.343, "c": 5.448}, "sites": [["Al", "2a", 0, 0, 0], ["V", "2b", 0.5, 0, 0.3435], ["O", "4c", 0.178, 0.2236, 0.2689], ["O", "4c", 0.3316, 0.7368, 0.5299]], "relaxed_in": "r²SCAN", "starting_structure": "a guess, made by putting other elements into a known structure and scaling its cell"}, "values": {"filled_shells": {"Al 3p": {"electrons_per_atom": 0.6, "centre_eV": -4.22, "lower_mark_eV": -5.8, "upper_mark_eV": -2.0}, "V 3d": {"electrons_per_atom": 2.8, "centre_eV": -3.89, "lower_mark_eV": -5.9, "upper_mark_eV": -1.5}, "O 2p": {"electrons_per_atom": 4.9, "centre_eV": -2.94, "lower_mark_eV": -5.6, "upper_mark_eV": -0.7}}, "shares_within_0.3_eV_of_the_valence_band_top_percent": {"O 2p": 94, "V 3d": 5, "Al 3p": 1, "the rest": 1}, "shares_within_0.3_eV_of_the_conduction_band_bottom_percent": {"V 3d": 76, "O 2p": 20, "Al 3p": 1, "the rest": 3}, "shares_of_the_highest_filled_state_percent": {"O 2p": 98, "V 3d": 1, "the rest": 1}, "shares_of_the_lowest_empty_state_percent": {"V 3d": 80, "O 2p": 16, "Al 3p": 2, "the rest": 2}}, "ground_state": {"method": "r²SCAN", "program": "our DFT code", "energy_above_hull_meV_per_atom": 60, "magnetic_order": "none"}, "notes_on_the_results": {"notes": ["The remaining notes are on the crystal's structure and ground state.", "The crystal lies 60 meV per atom above another structure of this formula, one from the Materials Project in space group P-1."]}, "run_times": {"this_property": ["Our DFT code, r²SCAN single point with density of states (12 atoms, 180 k-points, 1,560-point k-mesh for the density of states): 21 s on 16 vCPUs (AMD EPYC)."]}}